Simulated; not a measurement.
{"reaction": "Te(NEt2)2 + H2O → Te(NEt2)(OH) + HNEt2", "what": "Exchange of NEt2 in bis(diethylamido)tellurium with H2O, in the gas", "ligands": {"NEt2": "diethylamido", "OH": "hydroxo"}, "about": "Each species is calculated as one uncharged molecule in vacuum, in its lowest form found, whatever its form in a real solid, liquid or vapour. Molecules are chosen to fill series, and some have never been made.", "series": ["Exchange of NEt2 in M(NEt2)2 with H2O, in the gas", "Exchange of X in TeX2 with H2O, in the gas"], "method": {"program": "The DFT code, in Gaussian basis sets, with all electrons and scalar relativity (X2C).", "structures": "Shapes, conformers and spins were searched with the learned potential OrbMol-v2. The lowest few of each spin were then relaxed in PBE0-D3(BJ), which also gave the harmonic vibrations. That used x2c-TZVPPall on C and H, and the energies' basis on other atoms.", "energies": "Single points on those structures, each with a search for lower electronic states, in x2c-TZVPPall (quadruple zeta from K on) with added diffuse functions, and with no counterpoise correction. Open shells are unrestricted, and so is a singlet where that lowers it. Each species has the spin that is lowest in ωB97M-V, which is the main method. ωB97M(2) is a double hybrid.", "CCSD(T)": "On restricted Hartree–Fock orbitals, in x2c-TZVPPall, plus MP2's change on going to x2c-QZVPPall with added diffuse functions. Hf to Hg instead have cc-pwCVTZ-PP and cc-pwCVQZ-PP, with core potentials. The valence is correlated, with any shells just under it, and the rest is frozen. It isn't extrapolated to a complete basis.", "thermal_terms": "An ideal gas at 1 bar, of rigid rotors with PBE0-D3(BJ)'s unscaled harmonic vibrations. The entropy of modes under about 100 cm⁻¹ is damped by Grimme's formula. Only one conformer counts, so entropies and free energies of floppy molecules are rough. All the methods share these terms, and the spin–orbit shift.", "charges_and_bond_orders": "Intrinsic charges and spin populations come from the DFT code's own form of intrinsic atomic orbitals, and bond orders are Wiberg–Mayer indices in similar orbitals.", "spin_orbit_coupling": "Its shift is that of self-consistent two-component PBE0, in a triple-zeta basis with spin–orbit core potentials on heavy atoms. A light degenerate radical has its first-order lowering instead, and a free F, Cl or Br atom has its hydride's shift plus that lowering (an atom's from the DFT code's built-in PBE atom)."}, "check_against_measurements": "This reaction counts as unchecked, as the check had too few cases like it. On 30 measured exchange enthalpies (nearly all the mean, per ligand, of replacing all of a centre's halides, methyls or hydrides with HF or water), ωB97M-V is off by a mean of 5 kJ/mol (11%), and passes the marks that were set beforehand.", "check_of_the_search": "Of 139 random reactions that were searched again, with 2.5 times the effort and other random starts, 0 of 263 species and 2 of 32 saddles came out over 4 kJ/mol lower. The largest fall in a barrier was 41 kJ/mol (13%). The reaction enthalpies moved by a mean of 0.1 kJ/mol (0.04%). That leaves out 1 whose repeat hadn't ended.", "products_less_reactants": {"enthalpy_at_298_K_kJ_per_mol": {"ωB97M-V": -1.2, "PBE0-D3(BJ)": 1.1, "r²SCAN-D4": -5.8, "ωB97M(2)": 1.1, "CCSD(T)": 8.0}, "agreement": "The 5 values disagree on its sign. They span 14 kJ/mol.", "its_parts_kJ_per_mol": {"ωB97M-V electronic energy": -4.7, "spin–orbit shift": -0.5, "PBE0-D3(BJ) zero-point energy": 8.4, "heating to 298 K": -4.4}, "PBE0-D3(BJ)_entropy_at_298_K_J_per_mol_K": 39, "ωB97M-V_Gibbs_energy_at_1_bar_kJ_per_mol": {"298 K": -13, "500 K": -22, "700 K": -31}, "D3(BJ)_dispersion's_part_of_PBE0's_value_kJ_per_mol": 18.6}, "barrier": {"path": "One step, in the reactant's spin, in which one molecule of the co-reactant binds to the centre, and passes a hydrogen to the leaving ligand's donor atom. No other mechanism was searched, and one may be faster. Any complex of the two reactants isn't calculated here. Where a Lewis acid meets a base such as NH3 or H2O, the barrier from their complex can be higher by 100 kJ/mol or more.", "search": "It's the lowest found in 48 tries with the learned potential OrbMol-v2, refined in PBE0-D3(BJ). Only the potential's own saddle, which lies close by, was followed downhill to both sides.", "check_against_measurements": "This kind of step is unchecked, as the check had no such case. A check on 9 measured activation energies (of β-hydride elimination from alkyls of B, Al and Ga, and of the decay of SiH4, Si2H6 and GeH4) missed its marks, as only 5 gave a saddle in PBE0. With ωB97M-V added for such saddles, 9 of the same cases give one, and ωB97M-V is off by a mean of 10 kJ/mol (6.3%), and most on Si2H6, whose saddle lies under its products. Its changes between like molecules are 83% off, and too few are clear for a verdict.", "from_the_separate_reactants_to_the_saddle_without_tunnelling": {"enthalpy_at_298_K_kJ_per_mol": {"ωB97M-V": 32.9, "PBE0-D3(BJ)": 22.3, "r²SCAN-D4": 13.6, "ωB97M(2)": 33.3, "CCSD(T)": 36.1}, "agreement": "The 5 values agree on its sign. They span 23 kJ/mol, or 69% of ωB97M-V's.", "its_parts_kJ_per_mol": {"ωB97M-V electronic energy": 36.5, "spin–orbit shift": -0.6, "PBE0-D3(BJ) zero-point energy": 2.1, "heating to 298 K": -5.1}, "PBE0-D3(BJ)_entropy_at_298_K_J_per_mol_K": -157, "ωB97M-V_Gibbs_energy_at_1_bar_kJ_per_mol": {"298 K": 80, "500 K": 112, "700 K": 144}, "D3(BJ)_dispersion's_part_of_PBE0's_value_kJ_per_mol": -10.9}, "saddle_in_PBE0-D3(BJ)": {"imaginary_wavenumber_cm⁻¹": 590, "breaking": [{"bond": "O–H", "length_Å": 1.363, "order": 0.3}, {"bond": "Te–N", "length_Å": 2.183, "order": 0.64}], "forming": [{"bond": "N–H", "length_Å": 1.156, "order": 0.56}, {"bond": "Te–O", "length_Å": 2.418, "order": 0.26}], "moving_hydrogen's_intrinsic_charge_e": 0.32, "centre's_intrinsic_charge_e": 0.66, "atoms_Å": "Te 0.000 0.000 0.000; C 0.925 -2.680 1.994; C 2.039 -1.934 1.294; N 1.783 -0.497 1.158; C 2.979 0.234 0.746; C 2.880 1.724 0.985; H 0.000 -2.645 1.419; H 0.720 -2.248 2.974; H 1.213 -3.724 2.122; H 2.968 -2.041 1.865; H 2.229 -2.355 0.302; H 3.825 -0.173 1.311; H 3.171 0.018 -0.311; H 2.724 1.941 2.042; H 3.805 2.209 0.669; H 2.054 2.161 0.423; C 0.773 0.791 -3.894; C 1.500 0.519 -2.586; N 0.870 -0.488 -1.756; C 0.778 -1.821 -2.319; C 2.114 -2.442 -2.700; H 0.750 -0.090 -4.538; H 1.271 1.589 -4.447; H -0.258 1.095 -3.702; H 2.542 0.247 -2.807; H 1.545 1.443 -2.005; H 0.278 -2.455 -1.583; H 0.130 -1.822 -3.207; H 1.967 -3.467 -3.045; H 2.799 -2.461 -1.850; H 2.601 -1.892 -3.508; O -0.090 0.356 2.390; H 1.159 -0.047 2.021; H -0.180 1.287 2.600"}}, "rates": {"method": "Transition-state theory for this one path, with no tunnelling or recrossing, for a free precursor molecule in 100 Pa of the co-reactant. It's capped where the step or its reverse would outrun the collisions of hard spheres 5 Å across. Where the two bind by over about 90 kJ/mol, most of the precursor can be held as their complex, and reacts more slowly than this. It's the forward rate alone, in the high-pressure limit, so a small molecule at a reactor's pressure can be far slower, and a surface far faster. The rates aren't checked against measurements, and an error of 10 kJ/mol changes one 8-fold at 300 °C. The methods share their entropies, whose error can be tenfold too, and isn't in the spread.", "200 °C": {"log10_of_the_rate_per_s": {"ωB97M-V": -1.9, "PBE0-D3(BJ)": -0.8, "r²SCAN-D4": 0.2, "ωB97M(2)": -2.0, "CCSD(T)": -2.3}, "spread_across_methods_in_powers_of_ten": 2.5, "in_ωB97M-V": {"set_by": "the saddle", "ΔH_kJ_per_mol": 33, "log10_of_the_prefactor_of_exp(−ΔH/RT)_per_s": 1.7}}, "300 °C": {"log10_of_the_rate_per_s": {"ωB97M-V": -1.2, "PBE0-D3(BJ)": -0.3, "r²SCAN-D4": 0.5, "ωB97M(2)": -1.3, "CCSD(T)": -1.5}, "spread_across_methods_in_powers_of_ten": 2.1, "in_ωB97M-V": {"set_by": "the saddle", "ΔH_kJ_per_mol": 33, "log10_of_the_prefactor_of_exp(−ΔH/RT)_per_s": 1.8}}, "400 °C": {"log10_of_the_rate_per_s": {"ωB97M-V": -0.7, "PBE0-D3(BJ)": 0.1, "r²SCAN-D4": 0.8, "ωB97M(2)": -0.8, "CCSD(T)": -1.0}, "spread_across_methods_in_powers_of_ten": 1.7, "in_ωB97M-V": {"set_by": "the saddle", "ΔH_kJ_per_mol": 34, "log10_of_the_prefactor_of_exp(−ΔH/RT)_per_s": 1.9}}}, "species": [{"species": "Te(NEt2)2", "name": "bis(diethylamido)tellurium", "formula": "C8H20N2Te", "spin": "singlet", "starts_relaxed": {"by the learned potential": 68, "by DFT, until clearly higher": 2}, "in_PBE0-D3(BJ)": {"bonds_to_the_centre": [{"ligand": "NEt2", "count": 2, "distances_Å": {"Te–N": 2.021}, "bond_order": 0.9, "relaxed_force_constant_N_per_m": 229, "ligand's_intrinsic_charge_e": -0.28}], "angles_degrees": {"N–Te–N": [99]}, "centre's_charge_e": {"intrinsic": 0.57, "Bader": 0.88}, "dipole_moment_D": 1.24, "highest_filled_level_eV": -5.82, "orbital_gap_eV": 5.32, "zero_point_energy_kJ_per_mol": 728.3, "entropy_at_298_K_J_per_mol_K": 523, "strongest_harmonic_infrared_bands_[cm⁻¹,km/mol]": [[1398, 62], [2977, 114], [3041, 84], [3050, 59], [3128, 153]], "atoms_Å": "Te 0.000 0.000 0.000; C 0.473 -2.705 1.986; C 1.665 -1.881 1.551; N 1.377 -0.458 1.407; C 2.593 0.347 1.409; C 2.344 1.814 1.683; H -0.319 -2.702 1.236; H 0.056 -2.313 2.915; H 0.779 -3.740 2.151; H 2.443 -1.962 2.319; H 2.102 -2.299 0.631; H 3.226 -0.053 2.209; H 3.166 0.225 0.479; H 1.825 1.942 2.634; H 3.293 2.352 1.728; H 1.734 2.271 0.902; C 2.452 1.064 -2.221; C 1.370 0.113 -2.679; N 0.915 -0.785 -1.626; C 0.363 -2.038 -2.117; C -0.941 -1.924 -2.889; H 2.092 1.703 -1.412; H 2.763 1.710 -3.044; H 3.323 0.514 -1.862; H 0.549 0.684 -3.135; H 1.772 -0.523 -3.478; H 1.125 -2.505 -2.754; H 0.222 -2.703 -1.262; H -1.279 -2.906 -3.228; H -0.832 -1.287 -3.769; H -1.724 -1.500 -2.255"}}, {"species": "H2O", "name": "water", "formula": "H2O", "smiles": "O", "spin": "singlet"}, {"species": "Te(NEt2)(OH)", "name": "(diethylamido)(hydroxo)tellurium", "formula": "C4H11NOTe", "spin": "singlet", "starts_relaxed": {"by the learned potential": 32, "by DFT, until clearly higher": 3}, "in_PBE0-D3(BJ)": {"bonds_to_the_centre": [{"ligand": "NEt2", "count": 1, "distances_Å": {"Te–N": 1.977}, "bond_order": 0.98, "relaxed_force_constant_N_per_m": 302, "ligand's_intrinsic_charge_e": -0.24}, {"ligand": "OH", "count": 1, "distances_Å": {"Te–O": 1.985}, "bond_order": 0.74, "relaxed_force_constant_N_per_m": 283, "ligand's_intrinsic_charge_e": -0.46}], "angles_degrees": {"N–Te–O": [102]}, "centre's_charge_e": {"intrinsic": 0.7, "Bader": 1.0}, "dipole_moment_D": 1.88, "highest_filled_level_eV": -5.97, "orbital_gap_eV": 4.83, "zero_point_energy_kJ_per_mol": 400.8, "entropy_at_298_K_J_per_mol_K": 418, "strongest_harmonic_infrared_bands_[cm⁻¹,km/mol]": [[394, 67], [579, 75], [3047, 60], [3128, 71], [3884, 74]], "atoms_Å": "Te 0.000 0.000 0.000; C -2.491 -1.952 1.304; C -2.800 -0.516 0.943; N -1.643 0.368 1.037; C -1.970 1.759 1.322; C -2.708 2.486 0.211; H -1.762 -2.385 0.617; H -2.082 -2.015 2.314; H -3.400 -2.554 1.258; H -3.267 -0.472 -0.049; H -3.544 -0.123 1.645; H -2.573 1.771 2.239; H -1.037 2.279 1.547; H -2.111 2.495 -0.703; H -3.664 2.009 -0.013; H -2.913 3.518 0.504; O -0.521 0.543 -1.837; H -0.873 -0.224 -2.294"}}, {"species": "HNEt2", "name": "diethylamine", "formula": "C4H11N", "smiles": "CCNCC", "spin": "singlet"}], "run_times": ["search over shapes, conformers and spins, with the learned potential OrbMol-v2, 4 runs (3 to 31 atoms): 13 to 628 s each on 4 vCPUs (AMD EPYC).", "PBE0-D3(BJ) relaxations and vibrations, in the DFT code (31 atoms): 390 s on 16 vCPUs (AMD EPYC).", "single points in four functionals, with PBE0's charges and bond orders, in the DFT code, 2 runs (31 to 34 atoms): 215 to 237 s each on 16 vCPUs (AMD EPYC).", "PBE0-D3(BJ) relaxations and vibrations, in the DFT code, 2 runs (3 to 16 atoms): 7 to 40 s each on 4 vCPUs (AMD EPYC).", "single points in four functionals, with PBE0's charges and bond orders, in the DFT code, 2 runs (3 to 16 atoms): 13 to 66 s each on 4 vCPUs (AMD EPYC).", "PBE0-D3(BJ) relaxations and vibrations, in the DFT code (18 atoms): 337 s on 8 vCPUs (AMD EPYC).", "single points in four functionals, with PBE0's charges and bond orders, in the DFT code (18 atoms): 216 s on 8 vCPUs (AMD EPYC).", "PBE0 single points without and with spin–orbit coupling, in the DFT code, 2 runs (18 to 31 atoms): 12 to 49 s each on 8 vCPUs (AMD EPYC).", "CCSD(T) in a triple-zeta basis, and MP2 in a quadruple-zeta one, in the DFT code, 2 runs (31 to 34 atoms): 59 to 84 s each on one H200.", "PBE0 single points without and with spin–orbit coupling, in the DFT code, 2 runs (3 to 16 atoms): 3 to 6 s each on 4 vCPUs (AMD EPYC).", "CCSD(T) in a triple-zeta basis, and MP2 in a quadruple-zeta one, in the DFT code (3 atoms): 3 s on 4 vCPUs (AMD EPYC).", "CCSD(T) in a triple-zeta basis, and MP2 in a quadruple-zeta one, in the DFT code, 2 runs (16 to 18 atoms): 30 to 347 s each on 16 vCPUs (AMD EPYC).", "search for the saddle point, with the learned potential OrbMol-v2 (34 atoms): 1,428 s on 4 vCPUs (AMD EPYC).", "PBE0-D3(BJ) saddle search and vibrations, in the DFT code (34 atoms): 273 s on 16 vCPUs (AMD EPYC).", "PBE0 single points without and with spin–orbit coupling, in the DFT code (34 atoms): 30 s on 16 vCPUs (AMD EPYC)."]}